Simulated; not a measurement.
{"formula": "TaVSe3", "space_group": "C2/m", "property": "plasma frequency and Fermi velocity", "method": {"name": "r²SCAN+rVV10", "program": "The DFT code and BoltzTraP2 26.3.1", "known_error": "In our tests on 28 metals, its plasma frequencies missed the measured ones by 13% in the median and were mostly too high, most of all in the magnets Fe and FeSn, at 1.7 and 2.6 times the measured."}, "notes": ["BoltzTraP2 interpolated the bands from 389 irreducible k-points. The sums over the Fermi surface are at 300 K, without spin–orbit coupling. The plasma frequency is Drude's, unscreened. All electrons are taken to have one mean free path λ, which isn't calculated. Correlations that make electrons heavier are left out.", "These are the figures of the magnetic order that is given, and can change much with that order."], "caution": "Some of these results are doubtful; see the notes after them.", "structure": {"cell": {"a": 13.273, "b": 3.259, "c": 11.716, "beta": 123.93}, "sites": [["Ta", "4i", 0.089, 0, 0.1452], ["V", "4i", 0.255, 0, 0.608], ["Se", "4i", 0.0898, 0, 0.3628], ["Se", "4i", 0.3211, 0, 0.3004], ["Se", "4i", 0.3942, 0, 0.0264]], "relaxed_in": "r²SCAN+rVV10", "starting_structure": "a calculated one from the Open Quantum Materials Database"}, "values": {"plasma_frequency_eV": 0.62, "rms_fermi_velocity_1e5_m_per_s": 1.36, "resistivity_times_mean_free_path_1e-16_ohm_m2": 193, "lowest_plasma_frequency_eV": 0.48, "highest_plasma_frequency_eV": 0.74, "resistivity_times_mean_free_path_along_best_axis_1e-16_ohm_m2": 158, "resistivity_times_mean_free_path_along_worst_axis_1e-16_ohm_m2": 261}, "ground_state": {"method": "r²SCAN+rVV10", "program": "dft", "energy_above_hull_meV_per_atom": 150, "magnetic_order": "antiferromagnetic"}, "notes_on_the_results": {"notes": ["The plasma frequency is 0.74 eV at 3° from the normal to the ab plane, 0.60 along b and 0.48 at 3° from a, with a root mean square of 0.62. On their own k-mesh, these sums have 0.17 states per eV and atom at the Fermi level.", "The resistivity times λ is 158 × 10⁻¹⁶ Ω m² at 8° from the normal to the ab plane, 186 along b and 261 at 8° from a, with a harmonic mean of 193.", "In this method it has few carriers, whose number rests on a slight overlap of the bands, so these figures are only rough.", "The remaining notes are on the crystal's structure and ground state.", "DFT often gives a metal weak moments that the real one lacks, so this one's may not be real.", "The ground state's bands, in r²SCAN+rVV10, touch or overlap only slightly, and that functional can close a real gap."]}, "run_times": {"this_property": ["r²SCAN+rVV10 single point with band energies, 5 runs (20 atoms, 270 k-points, spin-polarised): from 67 s (bands at 56 k-points) to 3.2 min (bands at 389 k-points) on 16 vCPUs (AMD EPYC), summing to 12 min.", "BoltzTraP2, band interpolation and Boltzmann transport, 3 runs (20 atoms, 18 bands): from 3 s (56 irreducible k-points) to 4 s (137 irreducible k-points) on 4 vCPUs, summing to 10 s.", "Together these used 3.3 vCPU-hours."]}}